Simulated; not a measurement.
{"formula": "BaTi(PO4)2", "space_group": "C2/m", "property": "band gap under pressure", "method": {"name": "r²SCAN, from cells of slightly less and more volume with the shape and atoms relaxed, at 0 K", "program": "dft", "known_error": "In our tests of r²SCAN on nine mostly stiff crystals without moments, the gap's dE/d ln V was on average 1.0 eV from the measured one and its dE/dP 7 meV per GPa, though a soft crystal's error per GPa can be many times that."}, "notes": ["The remaining notes are on the crystal's structure and ground state.", "In a wide-gap oxide of Ti, V, Nb, Ta, Mo or W, the gap in r²SCAN is typically 0 to 15% below the measured edge of absorption, by our tests."], "values": {"gap_slope_with_pressure_meV_per_GPa": 46.6, "gap_slope_with_log_volume_eV": -2.81, "least_direct_gap_slope_with_log_volume_eV": -2.82, "hydrostatic_bulk_modulus_GPa": 60.3}, "structure": {"cell": {"a": 8.294, "b": 5.205, "c": 7.739, "beta": 94.32}, "sites": [["Ba", "2a", 0, 0, 0], ["Ti", "2c", 0, 0, 0.5], ["P", "4i", 0.3655, 0, 0.7081], ["O", "4i", 0.2233, 0, 0.5696], ["O", "4i", 0.3158, 0, 0.8922], ["O", "8j", 0.03, 0.2591, 0.3204]], "relaxed_in": "r²SCAN", "starting_structure": "a calculated one from the Materials Project"}, "ground_state": {"method": "r²SCAN", "program": "dft", "energy_above_hull_meV_per_atom": 0, "band_gap_eV": 3.14, "magnetic_order": "none"}, "notes_on_the_results": {"notes": ["With 2% less and more volume (steps of 0.02 in ln V), and the shape and atoms relaxed, the pressure changes by +1.23 and −1.18 GPa, which is a bulk modulus of 60.3 GPa. Each 1% of volume changes a by 0.56%, b by 0.07% and c by 0.34%, and the angles too.", "The r²SCAN gap changes by +55 meV when squeezed and by −57 meV when stretched, so dE/d ln V is −2.81 eV and dE/dP is 46.6 meV per GPa.", "The least direct gap changes by +55 meV when squeezed and by −57 meV when stretched, so its dE/d ln V is −2.82 eV and its dE/dP is 46.8 meV per GPa."]}, "run_times": {"this_property": ["r²SCAN relaxation in a fixed cell, 7 runs (12 atoms, 240 k-points): from 12 s (2 steps) to 22 s (6 steps) on 16 vCPUs (AMD EPYC), summing to 1.9 min.", "r²SCAN single point with band energies, 3 runs (12 atoms): from 19 s (64 k-points, bands at 51 k-points) to 20 s (48 k-points, bands at 54 k-points) on 4 vCPUs (AMD EPYC), summing to 59 s.", "Together these used 35 vCPU-minutes."]}}